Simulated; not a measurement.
{"formula": "PrH2I", "space_group": "R-3m", "property": "relaxed structure and formation energy", "method": {"name": "r²SCAN+rVV10", "program": "our DFT code", "known_error": "On layered crystals in our tests, it missed measured formation enthalpies by 0.08 eV per atom and volumes by 1.9% on average. Its competing phases and elements may have used any of our builds. Put on one zero, their energies agreed within 0.13 meV per atom in nine of ten, but about one magnetic run in fifty ended in another state."}, "notes": ["A learned potential took the relaxation's first steps, and DFT finished it. No distortion of lower symmetry was looked for, except any that an order of spins or orbitals brings, so the crystal may be unstable against one.", "The values with spin–orbit coupling rest on a further run, with no atom moved. All the others leave it out.", "The hull is built from a list of measured and predicted phases of these elements, in the same method. Most of those were relaxed by a learned potential and then loosely by DFT, which in a few left the potential's cell as it was.", "The formation energy leaves out zero-point energy, which matters with so much hydrogen.", "A label such as H1 counts that element's sites, in the structure's order.", "The formation energy is relative to double hcp Pr, H₂ molecules and solid I₂.", "Our list of phases has no other structure of this formula, so none was compared.", "Pr is calculated as trivalent, with its 4f electrons held in the core, so their moment and levels are left out. Its PAW file is pslibrary's, regenerated with an added f projector that was set by agreement with VASP.", "Holding 4f in the core leaves false steps in formation energy from one lanthanide to the next. The energy above the hull mostly cancels these steps. A frozen 4f shell overstates the lanthanides' contraction. In our r²SCAN tests against measured cells, insulators' volumes were typically 2% too large with Pr or Nd and 1 to 2% too small with Dy to Tm, against 0.5% too large with Y, La or Lu.", "The gap in r²SCAN+rVV10 is usually too narrow, but the 4f levels that are left out, above all Pr's and Tb's, can really lie inside a wide gap, and make the real one narrower still.", "Its values with spin–orbit coupling are our DFT code's without it, plus the changes that VASP finds in r²SCAN, since our DFT code can't add it with our PAW files that hold 4f electrons in the core."], "values": {"formation_energy_eV_per_atom": -1.066, "energy_above_hull_meV_per_atom": 0, "band_gap_eV": 2.02, "gap_is_direct": false, "least_direct_gap_eV": 2.28, "density_g_per_cm3": 5.62, "volume_Å3_per_atom": 19.92, "magnetic_order_without_4f_moments": "none", "formation_energy_with_spin_orbit_eV_per_atom": -1.056, "band_gap_with_spin_orbit_eV": 2.0, "least_direct_gap_with_spin_orbit_eV": 2.22, "dimensions_of_bonding": 2, "is_polar": false, "nearest_neighbours_Å": {"Pr–H": 2.34, "Pr–I": 3.22}, "neighbours": {"Pr": "7 H (3 at 2.34, 1 at 2.37 and 3 at 2.53 Å) and 3 I at 3.22 Å", "H1": "4 Pr (1 at 2.37 and 3 at 2.53 Å)", "H2": "3 Pr at 2.34 Å", "I": "3 Pr at 3.22 Å"}, "lowest_mixture_of_other_formulas": [{"formula": "PrH3", "space_group": "P6_3cm", "share_of_atoms": 0.5, "formation_energy_eV_per_atom": -0.667, "structure_is_by_analogy": true}, {"formula": "PrHI2", "space_group": "R3m", "share_of_atoms": 0.5, "formation_energy_eV_per_atom": -1.444, "structure_is_from": "OQMD"}], "energy_above_that_mixture_meV_per_atom": -10}, "structure": {"cell": {"a": 4.037, "c": 33.88}, "sites": [["Pr", "6c", 0, 0, 0.117], ["H", "6c", 0, 0, 0.1869], ["H", "6c", 0, 0, 0.4555], ["I", "6c", 0, 0, 0.282]], "relaxed_in": "r²SCAN+rVV10", "before_relaxation": {"source": "a calculated one, made by putting other elements into a structure from the Materials Project or the Crystallography Open Database and relaxing it with the learned potential PET-OMat", "space_group": "R-3m", "cell": {"a": 4.05, "c": 35.681}, "sites": [["Pr", "6c", 0, 0, 0.1195], ["H", "6c", 0, 0, 0.1862], ["H", "6c", 0, 0, 0.4578], ["I", "6c", 0, 0, 0.2764]]}}, "notes_on_the_results": {"notes": ["Through its 7 H and 3 I, Pr shares faces with 6 Pr, and edges with 3 Pr.", "The strongest bonds, judged by their lengths, form layers, and the shortest contact between those is I–I at 4.19 Å.", "No moments survive from a start with parallel spins.", "The band gap is indirect, from Γ to a point near k = (0.1, 0.1, 0). The least direct gap lies at Γ. Here k is in the reciprocal axes of the conventional cell.", "In VASP's r²SCAN, the gap with spin–orbit coupling is 2.08 eV, against 2.09 eV without it."]}, "run_times": {"relaxation_and_ground_state": ["The learned potential PET-OMat, first guess at the structure, which DFT may not use (8 atoms): 10 s on 4 vCPUs (Intel Xeon).", "Our DFT code, r²SCAN+rVV10 single point (8 atoms, 100 k-points, spin-polarised): 8 s on 4 vCPUs (Intel Xeon).", "Our DFT code, r²SCAN+rVV10 relaxation (8 atoms, 100 k-points, 6 steps): 22 s on 4 vCPUs (Intel Xeon).", "Our DFT code, r²SCAN+rVV10 relaxation (8 atoms, 338 k-points, 2 steps): 8 s on 16 vCPUs (Intel Xeon).", "Our DFT code, r²SCAN+rVV10 single point with band energies, 3 runs (8 atoms, 100 k-points): from 7 s (bands at 8 k-points) to 11 s (bands at 60 k-points) on 4 vCPUs (Intel Xeon), summing to 26 s."]}}